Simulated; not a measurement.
{"formula": "Cu2V2O7", "space_group": "P-1", "property": "electronic permittivity and Born charges", "method": {"name": "HSE06 perturbation theory, with the ions held, on the structure from r²SCAN, in its magnetic order", "program": "dft", "known_error": "In our tests of HSE06 on 15 magnetic insulators, beside four in which it gave no value or didn't finish, the electronic permittivity was typically 6% from the measured one, and no crystal's mean error was much over 10%, except in two compounds of Eu, whose values were 20 and 51% too high."}, "notes": ["The indices and the reflectance, at normal incidence, hold well below the gap and above the vibrations, and the polarisability is by Clausius and Mossotti's relation. A single permittivity is a mean over directions, and the single index and the reflectance follow from the mean electronic permittivity. The principal indices are listed lowest first, and the birefringence is their spread.", "Tensors have x along a and y in the plane of a and b, and a Born tensor is that of the atom at its site's listed position, with a row for each direction of the field. An element's sites are numbered in the structure's order.", "The structure's stability wasn't tested in HSE06.", "The remaining notes are on the crystal's structure and ground state.", "A real form can lie above another if it is made at high pressure or temperature. DFT can also misrank two forms, as r²SCAN puts rutile above anatase, and hcp Co above bcc.", "r²SCAN can choose the wrong magnetic order, or give one to a crystal that really has none."], "caution": "Some of these results are doubtful; see the notes after them.", "values": {"electronic_permittivity": 4.45, "refractive_index": 2.11, "principal_refractive_indices": [2.045, 2.09, 2.19], "birefringence": 0.145, "reflectance_below_the_gap": 0.127, "electronic_polarisability_Å3_per_formula_unit": 17.0, "electronic_permittivity_tensor": [[4.38, -0.03, 0.28], [-0.03, 4.37, -0.03], [0.28, -0.03, 4.6]], "born_charges_e": [{"site": "Cu1", "mean": 2.43, "tensor": [[2.26, -0.58, 0.27], [-0.53, 2.39, -0.06], [0.38, 0.46, 2.64]]}, {"site": "Cu2", "mean": 2.53, "tensor": [[2.64, 0.4, 0.17], [0.12, 2.12, 0.15], [0.22, -0.25, 2.82]]}, {"site": "V1", "mean": 4.64, "tensor": [[4.49, 0.55, 0.41], [0.12, 4.89, -0.17], [-0.04, -0.33, 4.55]]}, {"site": "V2", "mean": 4.52, "tensor": [[4.28, -0.25, 0.1], [0.57, 4.85, -0.18], [0.32, -0.07, 4.43]]}, {"site": "O1", "mean": -1.73, "tensor": [[-2.8, -0.06, 1.22], [0.02, -0.88, 0.05], [1.38, 0.07, -1.51]]}, {"site": "O2", "mean": -2.06, "tensor": [[-1.89, -0.74, -1.25], [-0.85, -1.45, -1.08], [-1.48, -0.96, -2.82]]}, {"site": "O3", "mean": -2.08, "tensor": [[-1.2, 0.1, -0.54], [0.2, -1.36, -0.65], [-0.43, -1.06, -3.69]]}, {"site": "O4", "mean": -1.73, "tensor": [[-1.39, 0.88, 0.73], [0.9, -2.14, -1.08], [0.76, -1.06, -1.66]]}, {"site": "O5", "mean": -2.4, "tensor": [[-2.51, -1.98, 0.77], [-2.14, -3.66, 0.62], [0.81, 0.68, -1.04]]}, {"site": "O6", "mean": -2.15, "tensor": [[-2.28, 0.74, -1.14], [0.86, -2.29, 1.03], [-1.11, 1.17, -1.88]]}, {"site": "O7", "mean": -1.98, "tensor": [[-1.61, 0.95, -0.74], [0.74, -2.48, 1.38], [-0.81, 1.34, -1.85]]}]}, "measured": ["Measured on Cu2V2O7 (β, C2/c): refractive index 2.055 (at 589 nm)."], "structure": {"cell": {"a": 5.048, "b": 5.821, "c": 9.402, "alpha": 99.44, "beta": 97.53, "gamma": 97.27}, "sites": [["Cu", "2i", 0.2177, 0.3502, 0.4957], ["Cu", "2i", 0.2317, 0.3524, 0.9886], ["V", "2i", 0.2117, 0.7628, 0.802], ["V", "2i", 0.3342, 0.8317, 0.2818], ["O", "2i", 0.0558, 0.189, 0.1187], ["O", "2i", 0.0848, 0.6786, 0.1496], ["O", "2i", 0.1141, 0.6198, 0.6221], ["O", "2i", 0.2275, 0.044, 0.3914], ["O", "2i", 0.3995, 0.0427, 0.8083], ["O", "2i", 0.41, 0.5986, 0.8963], ["O", "2i", 0.4534, 0.6354, 0.38]], "relaxed_in": "r²SCAN", "starting_structure": "a measured one from the Crystallography Open Database"}, "ground_state": {"method": "r²SCAN", "program": "dft", "energy_above_hull_meV_per_atom": 6, "magnetic_order": "antiferromagnetic"}, "notes_on_the_results": {"notes": ["Where the gap without exact exchange is narrow or closed, as it is here, HSE06's electronic permittivity can be far off.", "The remaining notes are on the crystal's structure and ground state.", "The crystal lies 6 meV per atom above another structure of this formula, a measured one (COD 9009357) in space group C2/c.", "Without a U, the gap in r²SCAN of a compound with moments on an open d shell can be several times too narrow."]}, "run_times": {"this_property": ["HSE06 single point (22 atoms, 36 k-points, spin-polarised): 2.0 min on 16 vCPUs (AMD EPYC).", "HSE06 DFPT permittivity and Born charges with their ground state (22 atoms, 36 k-points, spin-polarised): 39 min on 32 vCPUs (AMD EPYC).", "Together these used 22 vCPU-hours."]}}